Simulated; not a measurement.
{"formula": "ScAl3N4", "space_group": "Cm", "property": "point defect", "of": {"defect": "Si on Al's site", "site": ["Al", "2a", 0.4946, 0, 0.4882]}, "method": {"name": "HSE06 supercell at one k-point, with the atoms held where r²SCAN left them after a search in PBEsol, and corrected for its size", "program": "VASP 6.6.1, with our DFT code for the band gap and the permittivities, and pydefect 0.10.1 for the correction", "known_error": "Twenty donors' levels were 0.13 eV from measured ones on average, but the eight deeper than 0.1 eV were 0.3 off and the worst 1.2."}, "notes": ["Only the nearest neighbours are listed, so longer bonds may be left out.", "The remaining notes are on the crystal's structure and ground state.", "The gap in r²SCAN is typically 20 to 30% too narrow, by our tests."], "caution": "Some of these results are doubtful; see the notes after them.", "structure": {"cell": {"a": 11.564, "b": 3.205, "c": 5.596, "beta": 118.94}, "sites": [["Sc", "2a", 0, 0, 0], ["Al", "2a", 0.2402, 0, 0.8994], ["Al", "2a", 0.4946, 0, 0.4882], ["Al", "2a", 0.7479, 0, 0.4151], ["N", "2a", 0.052, 0, 0.6956], ["N", "2a", 0.3007, 0, 0.2941], ["N", "2a", 0.5628, 0, 0.2479], ["N", "2a", 0.7946, 0, 0.7943]], "relaxed_in": "r²SCAN", "starting_structure": "an ordered model of a disordered alloy, made by putting other elements into a structure from the Materials Project or the Crystallography Open Database and relaxing it with the learned potential PET-OMat"}, "values": {"host_band_gap_eV": 5.03, "stable_charges": [1, 0], "further_charges_may_be_stable": true, "transition_levels": [{"charges": "+1/0", "above_valence_band_eV": null, "below_conduction_band_eV": null}]}, "ground_state": {"method": "r²SCAN", "program": "our DFT code", "energy_above_hull_meV_per_atom": 157, "magnetic_order": "none"}, "notes_on_the_results": {"notes": ["Charges from +1 to −1 were calculated, in a supercell of 72 atoms whose images lie 9.6 Å apart. There, at one mean-value k-point, away from Γ, VASP relaxed eleven defect structures with PBEsol, and then, with r²SCAN, the best at each charge that the defect held. A relaxation stops, often at its first step in the second functional, once it is predicted to gain under 4 meV more in the first or 8 meV in the second, and that gain is counted. One that runs out of steps may have up to 50 meV left. The size correction (after Kumagai and Oba) uses a static permittivity of 9.0 to 10.9 by axis. Of three sites it is on the one that is lowest at a charge of +1, by 0.21 and 0.23 eV in PBEsol. Its other charges were started only there, and on another site its levels may differ.", "VASP then ran HSE06 on three of the defect's structures and on the perfect cell, with the atoms held. Those are the states that were stable in r²SCAN or might become so, and the hybrid hasn't tested any other charge. The valence-band top is the perfect cell's highest level, moved by r²SCAN's step from its k-point to the true top, and the gap of 5.0 eV is HSE06's by our DFT code.", "As the Fermi level rises through the gap, the defect's charge goes from +1 to 0. (+1/0) isn't settled: at a charge of 0, the study in r²SCAN, with self-interaction taken out, traps its electron, and the hybrid binds it less than that study does, and by under 0.6 eV if at all, on a structure from that study. It isn't known whether the defect can turn negative.", "Counting from the valence-band top, the study from r²SCAN's energies, in the same gap, has (+1/0) at 4.26 eV. That study's energy at a charge of 0 isn't plain r²SCAN's, whose self-interaction tends to spread a carrier. The trapped electron's energy is taken from its orbital, as calculated in the same structure without that carrier. Not all of that study's levels are settled.", "At a charge of +1, it has 4 N at 1.74 to 1.82 Å, where Al had 4 N at 1.86 to 1.96 Å.", "With self-interaction taken out, the study in r²SCAN traps an electron 0.77 eV from the conduction-band bottom, at a charge of 0. Methods can differ by half an eV or more on such a carrier, even on one structure.", "These further numbers aren't settled. A state at a charge of 0 isn't counted, since a carrier is bound less than in r²SCAN with its self-interaction taken out. If it is counted, then by HSE06's own states, at +1 and 0, (+1/0) lies 0.46 eV below the conduction-band bottom.", "No starting structure put a second electron into the first one's distortion, so a state with two may lie lower than any here, which would deepen its level or add one.", "HSE06 often makes so wide a gap too narrow, by a few tenths of an eV or, in the widest, by over 2 eV, so levels may lie further from one edge or both than is given, and one just inside the true gap may be missed."]}, "run_times": {"this_property": ["Our DFT code, r²SCAN single point (8 atoms, 96 k-points): 5 s on 4 vCPUs (AMD EPYC).", "Our DFT code, HSE06 single point with band energies (8 atoms, 72 k-points, bands at 6 k-points): 33 s on 16 vCPUs (AMD EPYC).", "Our DFT code, r²SCAN single point with band energies (8 atoms, 225 k-points, bands at 4 k-points): 9 s on 4 vCPUs (AMD EPYC).", "Our DFT code, r²SCAN DFPT Γ-point phonons, permittivity and Born charges with their ground state (8 atoms, 96 k-points, further k-points of its own for the field's response): 12 s on 16 vCPUs (AMD EPYC).", "pydefect, finite-size charge corrections, 15 runs: 2 to 3 s each on 4 vCPUs, summing to 34 s.", "Its runs, timed or not, include those on the perfect crystal, and the semilocal search for the defect's structures."]}}